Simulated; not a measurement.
{"material": "amorphous B₆₅La₂₃Si₁₂ oxynitride with 10% N", "family": "silicate glasses and oxynitrides", "design": {"base": "B", "second": "Si", "second_percent": 12, "third": "La", "third_percent": 23, "fourth": null, "fourth_percent": 0, "nitrogen": 10}, "nominal_atomic_percent": {"B": 26.15, "La": 9.25, "N": 5.98, "O": 53.79, "Si": 4.83}, "method": "One cell of this glass, which learned potentials quenched from the melt and DFT then relaxed. One cell's values scatter about the glass's. Springs kept the hot anions from pairing. So fast a quench leaves more disorder than a real glass has, and the composition may really crystallise or unmix. VASP then calculated the cells in r²SCAN+rVV10 at one k-point, without spin. A cell counts as relaxed if no force is over 0.15 eV/Å. A learned potential proposes how the ions follow a strain or a field, and directions in which it slides are pinned. That can leave one cell's modulus a fifth too high. The moduli are Voigt's averages, an upper bound. Neighbours are counted within 1.32 times the cation's usual distance to its three nearest anions, and their means are over the cations. The mean bond length averages each kind of bond's median. The formation energy is from the elements' crystals and molecules, whose runs had their own cutoff and k-meshes, with no correction. The electrons' responses are plain r²SCAN's. The spectrum is of independent electrons on a finer mesh, with the empty bands raised by HSE06's shift. Tauc's line is fitted where α is 30,000 to 200,000 per cm, and no gap is given where it ends well below the cells' lowest transitions. The index is at 633 nm, from ε∞ in a finite field, with that spectrum's dispersion.", "check_against_measurements": {"summary": "Against measurements on dense films and bulk glasses of oxides and oxynitrides, this method's mean error, and its root-mean-square error in a change, were: density 1% low and 5% (45 cases); Young's modulus 18% low and 21% (29 cases); index 1% high and 3% (34 cases); dielectric constant κ 3% low and 37% (76 cases); Tauc gap 13% low and 23% (31 cases, and 1 with no value). Over amorphous materials of all sorts, they were 1% high and 2% for 50 bond lengths, and 1% high and 13% for 53 coordination numbers. No formation energy or thermal conductivity was compared.", "properties": {"density": {"bar": "met", "least_change_taken_as_resolved": "12%"}, "Young's modulus": {"bar": "missed, with an error in a change of 21% (23% among films), against a bar of 11% and 64% for predicting no change", "least_change_taken_as_resolved": "26%"}, "refractive index": {"bar": "missed, with an error in a change of 4.1% among films, against a bar of 3.5% and 19% for predicting no change", "least_change_taken_as_resolved": "7%"}, "dielectric constant κ": {"bar": "missed, with an error in a change of 37% (45% among films), against a bar of 15% and 90% for predicting no change", "least_change_taken_as_resolved": "57%"}, "Tauc gap": {"bar": "missed, with an error in a change of 23%, against a bar of 9% and 39% for predicting no change", "least_change_taken_as_resolved": "26%"}, "mean bond length": {"bar": "missed, with an error in a change of 2.7% among films, against a bar of 2% and 22% for predicting no change", "least_change_taken_as_resolved": "4%"}, "mean coordination number": {"bar": "missed, with an error in a change of 13% (15% among films), against a bar of 10% and 69% for predicting no change", "least_change_taken_as_resolved": "17%"}}}, "atoms_in_the_cell": {"B": 27, "La": 9, "N": 6, "O": 55, "Si": 5}, "density_g_per_cm3": 3.654, "youngs_modulus_gpa": 87.089, "mean_coordination": 4.39, "mean_bond_length_angstrom": 1.935, "formation_energy_ev_per_atom": -2.737, "static_dielectric_constant": 9.735, "refractive_index": 1.745, "tauc_gap_ev": 5.73, "bulk_modulus_gpa": 67.678, "shear_modulus_gpa": 33.873, "electronic_dielectric_constant": 2.994, "hse06_gap_between_levels_at_gamma_ev": 5.097, "failures": [], "structure_from_the_learned_potential": {"cubic_cell_side_angstrom": 10.659, "positions_angstrom": {"B": [[4.54, 6.283, 2.492], [4.835, 3.315, 4.256], [8.177, 0.795, 4.381], [2.973, 10.416, 1.575], [6.578, 4.751, 3.251], [5.615, 7.421, 0.584], [1.573, 1.382, 7.134], [1.694, 8.395, 6.224], [8.643, 9.155, 0.868], [3.205, 5.344, 8.363], [8.437, 2.744, 5.918], [6.724, 9.594, 4.53], [7.657, 3.669, 7.729], [4.0, 1.209, 10.43], [9.75, 0.419, 2.507], [7.158, 4.869, 5.706], [8.471, 8.372, 3.298], [8.626, 5.248, 9.103], [4.522, 9.643, 10.051], [9.873, 1.859, 0.483], [0.927, 0.981, 3.752], [1.492, 6.486, 9.667], [2.174, 5.378, 2.537], [6.371, 8.402, 9.218], [9.653, 4.739, 6.777], [3.241, 8.949, 8.145], [7.29, 3.384, 10.127]], "La": [[1.672, 3.292, 10.389], [9.903, 4.027, 3.321], [7.611, 0.535, 9.155], [8.98, 7.788, 6.575], [6.099, 0.885, 1.971], [1.004, 8.2, 3.489], [4.598, 2.985, 7.576], [4.657, 6.558, 5.652], [0.954, 10.164, 9.87]], "N": [[7.171, 3.56, 6.389], [5.077, 0.244, 10.399], [5.436, 8.387, 10.181], [7.83, 4.729, 10.192], [3.262, 9.458, 9.427], [8.825, 4.448, 7.968]], "O": [[8.916, 10.548, 5.278], [8.337, 2.175, 4.632], [4.555, 6.992, 1.317], [4.1, 10.382, 2.296], [9.105, 8.747, 2.127], [10.121, 0.644, 1.215], [7.159, 8.812, 3.5], [6.737, 0.303, 4.423], [7.473, 4.845, 4.363], [2.585, 4.146, 8.361], [8.702, 1.754, 6.992], [1.916, 9.566, 1.562], [9.722, 1.613, 9.83], [10.134, 3.043, 1.078], [0.655, 2.264, 3.632], [6.935, 6.069, 6.296], [5.777, 0.483, 7.456], [0.047, 10.614, 3.381], [4.424, 8.695, 7.377], [0.517, 0.976, 6.353], [0.612, 5.525, 10.052], [9.393, 6.286, 1.07], [4.133, 10.428, 5.5], [0.442, 8.637, 5.76], [2.371, 4.457, 1.596], [3.309, 6.108, 3.084], [2.578, 7.767, 5.392], [8.503, 0.682, 2.936], [7.1, 2.408, 0.335], [0.893, 7.7, 10.009], [7.221, 8.605, 8.338], [7.516, 4.706, 2.137], [4.401, 5.476, 7.72], [7.654, 10.02, 0.638], [4.531, 4.154, 5.266], [6.229, 8.994, 5.669], [4.001, 2.432, 9.867], [0.975, 5.767, 3.08], [2.687, 6.438, 9.049], [4.254, 2.045, 4.18], [6.888, 6.956, 0.777], [6.935, 3.055, 8.76], [5.658, 5.954, 3.209], [2.109, 0.404, 4.15], [2.837, 0.892, 0.581], [9.426, 8.617, 10.516], [2.006, 8.848, 7.503], [9.593, 3.728, 5.821], [5.747, 3.535, 3.248], [9.106, 6.553, 9.121], [2.73, 1.774, 6.366], [10.258, 5.898, 6.55], [1.619, 1.389, 8.459], [9.524, 10.062, 7.828], [9.179, 7.655, 4.162]], "Si": [[10.049, 7.018, 10.389], [5.196, 9.937, 6.606], [9.656, 0.466, 6.628], [3.302, 1.035, 4.998], [7.872, 5.678, 0.929]]}}, "structure_relaxed_by_dft": {"cubic_cell_side_angstrom": 10.635, "positions_angstrom": {"B": [[4.536, 6.248, 2.49], [4.834, 3.3, 4.228], [8.139, 0.79, 4.382], [2.943, 10.407, 1.562], [6.58, 4.754, 3.258], [5.613, 7.403, 0.585], [1.597, 1.368, 7.095], [1.67, 8.368, 6.212], [8.614, 9.159, 0.85], [3.209, 5.339, 8.345], [8.419, 2.735, 5.922], [6.686, 9.571, 4.51], [7.671, 3.652, 7.744], [3.982, 1.219, 10.394], [9.703, 0.398, 2.504], [7.142, 4.848, 5.721], [8.414, 8.357, 3.268], [8.618, 5.248, 9.088], [4.515, 9.624, 10.026], [9.855, 1.852, 0.498], [0.919, 0.967, 3.747], [1.51, 6.47, 9.673], [2.162, 5.356, 2.505], [6.359, 8.375, 9.195], [9.655, 4.729, 6.775], [3.222, 8.909, 8.138], [7.303, 3.385, 10.14]], "La": [[1.63, 3.272, 10.326], [9.884, 4.022, 3.328], [7.61, 0.548, 9.117], [8.927, 7.771, 6.558], [6.068, 0.911, 1.975], [0.965, 8.188, 3.468], [4.602, 2.972, 7.557], [4.621, 6.551, 5.629], [0.958, 10.14, 9.834]], "N": [[7.169, 3.551, 6.413], [5.056, 0.256, 10.365], [5.432, 8.364, 10.166], [7.829, 4.736, 10.187], [3.26, 9.428, 9.408], [8.844, 4.428, 7.977]], "O": [[8.882, 10.507, 5.275], [8.308, 2.168, 4.634], [4.556, 6.931, 1.3], [4.077, 10.393, 2.281], [9.072, 8.758, 2.115], [10.072, 0.627, 1.21], [7.102, 8.804, 3.456], [6.697, 0.307, 4.429], [7.46, 4.824, 4.377], [2.575, 4.145, 8.321], [8.699, 1.733, 6.996], [1.892, 9.545, 1.561], [9.779, 1.627, 9.801], [10.09, 3.031, 1.111], [0.652, 2.253, 3.632], [6.915, 6.059, 6.299], [5.746, 0.491, 7.433], [0.028, 10.582, 3.379], [4.41, 8.663, 7.363], [0.533, 0.954, 6.322], [0.603, 5.51, 9.997], [9.395, 6.3, 1.078], [4.144, 10.373, 5.449], [0.419, 8.626, 5.749], [2.351, 4.446, 1.548], [3.305, 6.053, 3.077], [2.555, 7.746, 5.37], [8.458, 0.676, 2.934], [7.14, 2.403, 0.377], [0.917, 7.682, 10.052], [7.186, 8.63, 8.302], [7.522, 4.726, 2.15], [4.399, 5.468, 7.69], [7.624, 10.02, 0.61], [4.546, 4.123, 5.257], [6.23, 8.957, 5.663], [3.997, 2.457, 9.857], [0.963, 5.762, 3.046], [2.711, 6.425, 9.064], [4.255, 2.027, 4.13], [6.9, 6.975, 0.796], [6.942, 3.046, 8.777], [5.652, 5.956, 3.235], [2.103, 0.375, 4.126], [2.796, 0.893, 0.554], [9.412, 8.626, 10.48], [1.982, 8.793, 7.504], [9.586, 3.713, 5.82], [5.74, 3.536, 3.216], [9.074, 6.568, 9.1], [2.757, 1.745, 6.327], [10.24, 5.9, 6.535], [1.645, 1.385, 8.422], [9.523, 10.029, 7.826], [9.115, 7.638, 4.138]], "Si": [[10.028, 7.03, 10.365], [5.184, 9.901, 6.589], [9.651, 0.445, 6.612], [3.312, 1.006, 4.948], [7.876, 5.691, 0.942]]}}, "run_times": ["melt and quench on the learned potential PET-MAD-S 1.6 (with VASP's single points, to correct its pressure), 6 runs (97 to 102 atoms): 3,754 to 4,900 s each on 4 vCPUs (AMD EPYC, Intel Xeon).", "r²SCAN+rVV10 relaxation in VASP, 6 runs (97 to 102 atoms): 274 to 874 s each on 16 vCPUs (AMD EPYC, Intel Xeon).", "r²SCAN response to a field in VASP, 4 runs (97 to 102 atoms): 1,071 to 2,603 s each on 16 vCPUs (AMD EPYC, Intel Xeon).", "r²SCAN+rVV10 force constants in VASP, 4 runs (97 to 102 atoms): 564 to 911 s each on 16 vCPUs (AMD EPYC, Intel Xeon).", "r²SCAN+rVV10 elastic constants in VASP, 6 runs (97 to 102 atoms): 935 to 1,366 s each on 16 vCPUs (AMD EPYC, Intel Xeon).", "HSE06 levels in VASP, 4 runs (97 to 102 atoms): 123 to 292 s each on 16 vCPUs (AMD EPYC, Intel Xeon).", "r²SCAN optical spectrum in VASP, 4 runs (97 to 102 atoms): 552 to 635 s each on 16 vCPUs (AMD EPYC, Intel Xeon).", "r²SCAN response to a field in VASP (again, by damped steps, as the Born charges had missed their sum rule) (102 atoms): 1,475 s on 16 vCPUs (Intel Xeon)."]}